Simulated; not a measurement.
{"formula": "PbTh2N2", "space_group": "I4/mmm", "property": "relaxed structure and formation energy", "method": {"name": "r²SCAN", "program": "our DFT code", "known_error": "On compounds other than oxides and halides in our tests, it missed measured formation enthalpies by 0.06 eV per atom and volumes by 1.6% on average. Its competing phases and elements may have used any of our builds. Put on one zero, their energies agreed within 0.13 meV per atom in nine of ten, but about one magnetic run in fifty ended in another state."}, "notes": ["A learned potential took the relaxation's first steps, and DFT finished it. No distortion of lower symmetry was looked for, except any that an order of spins or orbitals brings, so the crystal may be unstable against one.", "The values with spin–orbit coupling rest on a further run, with no atom moved and the spins started along c. All the others leave it out. In our tests on ThN and ThTe, the coupling raised the formation energy by 0.01 eV per atom in our DFT code, but by 0.06 and 0.03 in VASP.", "The hull is built from a list of measured and predicted phases of these elements, in the same method. Most of those were relaxed by a learned potential and then loosely by DFT, which in a few left the potential's cell as it was.", "In our tests the cohesive energies of Th to Cm missed by up to 1 eV per atom.", "Without spin–orbit coupling, which lowers free atoms of Tl, Pb, Bi and Po, the cohesive energy is too high.", "The states at the Fermi level are averaged over about 0.1 eV.", "The formation energy is relative to fcc Pb, fcc Th and N₂ molecules.", "Our list of phases has no other structure of this formula, so none was compared.", "Thorium has no stable isotope, so this crystal is radioactive."], "caution": "Some of these results are doubtful; see the notes after them.", "structure": {"cell": {"a": 4.036, "c": 14.776}, "sites": [["Pb", "2a", 0, 0, 0], ["Th", "4e", 0, 0, 0.3285], ["N", "4d", 0, 0.5, 0.25]], "relaxed_in": "r²SCAN", "before_relaxation": {"source": "a calculated one from the Alexandria database", "space_group": "I4/mmm", "cell": {"a": 4.069, "c": 14.447}, "sites": [["Pb", "2a", 0, 0, 0], ["Th", "4e", 0, 0, 0.3297], ["N", "4d", 0, 0.5, 0.25]]}}, "values": {"formation_energy_eV_per_atom": -1.557, "energy_above_hull_meV_per_atom": 0, "cohesive_energy_eV_per_atom": 6.41, "band_gap_eV": 0.0, "states_at_fermi_level_per_eV_per_atom": 0.32, "unenhanced_sommerfeld_coefficient_mJ_per_K2_per_mol_of_atoms": 0.76, "density_g_per_cm3": 9.65, "volume_Å3_per_atom": 24.07, "magnetic_order": "antiferromagnetic", "kind_of_order_is_decided_in_this_method": false, "net_moment_μB_per_formula_unit": 0.0, "formation_energy_with_spin_orbit_eV_per_atom": -1.592, "band_gap_with_spin_orbit_eV": 0.0, "states_at_fermi_level_with_spin_orbit_per_eV_per_atom": 0.26, "dimensions_of_bonding": 3, "is_polar": false, "nearest_neighbours_Å": {"Th–N": 2.33, "Pb–Th": 3.82}, "neighbours": {"Pb": "8 Th at 3.82 Å", "Th": "4 N at 2.33 Å, 4 Th at 3.68 Å and 4 Pb at 3.82 Å", "N": "4 Th at 2.33 Å"}, "lowest_mixture_of_other_formulas": [{"formula": "PbTh3N3", "space_group": "C2/m", "share_of_atoms": 0.7, "formation_energy_eV_per_atom": -1.61, "structure_is_from": "Alexandria"}, {"formula": "PbThN", "space_group": "P4/nmm", "share_of_atoms": 0.3, "formation_energy_eV_per_atom": -1.35, "structure_is_from": "Alexandria"}], "energy_above_that_mixture_meV_per_atom": -24}, "notes_on_the_results": {"notes": ["Through its 4 N, Th shares edges with 4 Th, and corners with 4 Th (Th–N–Th 120°). That count leaves out Pb.", "The relaxed crystal is itself among the listed phases, one from Alexandria.", "The magnetic order is undecided, since the lowest states are too close to rank with confidence. Only some starts reach its moments, and DFT often gives such a metal moments that the real one lacks, so this one's may not be real.", "The moments vanish in a run with spin–orbit coupling, so the magnetic order that is given may exist only without it."]}, "run_times": {"relaxation_and_ground_state": ["The learned potential PET-MAD, first guess at the structure, which DFT may not use (5 atoms): 10 s on 4 vCPUs (AMD EPYC).", "Our DFT code, r²SCAN single point, 10 runs: from 5 s (5 atoms, 288 k-points, spin-polarised, light settings) to 64 s (10 atoms, 400 k-points, spin-polarised) on 4 vCPUs, summing to 3.5 min.", "Our DFT code, r²SCAN relaxation, 4 runs: from 28 s (5 atoms, 400 k-points, spin-polarised, 9 steps) to 1.8 min (10 atoms, 400 k-points, spin-polarised, 6 steps) on 4 vCPUs, summing to 3.5 min.", "Our DFT code, r²SCAN single point with band energies (10 atoms, 400 k-points, bands at 190 k-points, spin-polarised): 48 s on 4 vCPUs (AMD EPYC 9R45).", "Our DFT code, r²SCAN single point with density of states (10 atoms, 72 k-points, 576-point k-mesh for the density of states, spin-polarised): 79 s on 4 vCPUs (Intel Xeon Platinum 8223CL).", "Our DFT code, r²SCAN+SOC single point with density of states, 2 runs (10 atoms, 72 k-points, 576-point k-mesh for the density of states): 5.8 to 13 min each on 4 vCPUs (Intel Xeon 6975P-C).", "Our DFT code, r²SCAN+SOC single point with density of states (10 atoms, 72 k-points, 576-point k-mesh for the density of states): 2.3 min on 16 vCPUs (AMD EPYC 9R45).", "Together these used 2.4 vCPU-hours."]}}